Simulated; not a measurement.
{"fragment": "ScCl3", "formula": "ScCl3", "face": "Al₃Sc(111)", "about": "Part of a network of reactions for the thermal atomic layer deposition of Al3Sc on itself. The slab was cut from the crystal at rev-vdW-DF2's lattice (a = 4.094 Å), and is 7.3 Å thick, with its lowest 50% of atoms held and Al and Sc outermost. In rev-vdW-DF2 it had the lowest surface energy of 9 endings of 5 low-index faces that aren't polar, each in its smallest cell, at chemical potentials midway between those of the film's equilibria with its two neighbouring solids. In rev-vdW-DF2's tests of this slab with Cl, CO and an adatom, a finer k-mesh than the energies' moved an energy of adsorption by up to 0.03 eV (2.3%), a wider cell (where the site was the same) by 0.04 eV (2.8%), and more held layers by 0.11 eV (7.6%), where the percentages are of those energies' mean size.", "method": "Plane-wave PAW DFT. rev-vdW-DF2 made the structures and vibrations, from starts that learned potentials proposed, and r²SCAN+rVV10, optB88-vdW and RPBE are single points on those structures. optB88-vdW is close kin to rev-vdW-DF2, so their agreement shows little, and RPBE has no dispersion, so it binds large fragments too weakly. A star marks what is adsorbed. Each fragment is alone in its cell on a clean face, where a film that grows is crowded and rough. Energies are electronic, with no zero-point energy unless they say so. The slab is Al48Sc16, with its lowest 32 atoms held, in a cell of 1.16 nm² by 22.5 Å, with a dipole correction. Its k-mesh is 2×2 shifted for structures and 3×3 shifted for energies, which are extrapolated from a Gaussian smearing of 0.2 eV. Each energy had a search for lower electronic states. rev-vdW-DF2's also tested for a magnet, and the other methods have spin only where it found one. Free molecules and solids were relaxed in rev-vdW-DF2 too, in cells and meshes of their own, and each method has one cutoff for them and the slab. Atoms count as bonded within 1.22 times the sum of their covalent radii plus 0.1 Å, and hollows of different stacking aren't told apart. Wavenumbers are with the slab held still, so by the reduced mass the stretch of a bond to one of its atoms is too low, by up to about half where that atom is much the lighter.", "search": "The learned potential PET-MAD relaxed 112 starts, which were made by bringing the free molecule down onto the face, and as that could put its centre on the slab, 48 more that were docked. It then tried 64 changes to the lowest. Another learned potential relaxed 144 more starts. DFT relaxed 2 of the proposed structures.", "known_errors": ["Against 9 binding energies of H, O and small molecules on Ru, Rh and Ir, derived from measurements, the mean absolute error was 0.33 eV (29% of the mean size) in rev-vdW-DF2, 0.49 (43%) in r²SCAN+rVV10, 0.33 (29%) in optB88-vdW and 0.29 (25%) in RPBE. In rev-vdW-DF2, all of them were too strong. RPBE's error is mostly that of NH₃ and two alkanes, which it binds too weakly or not at all. In rev-vdW-DF2, 7 differences between them of over 0.2 eV (0.61 on average) were 25% off, and 100% had the right sign. So rev-vdW-DF2 missed our pass mark (0.2 eV and 25%, with differences under 50% off and 85% right in sign). Trends between faces are barely tested. No measured case had a halogen, a precursor or a large ligand, or was on Mo or a compound.", "In all 26 whole reactions that were checked against tabulated enthalpies (of metal halides, carbonyls and RuO₄), all four methods put the way from the gaseous precursor to the film too far uphill, by a mean 1.6 to 1.9 eV a molecule (47% to 57% of the mean size). Their spread doesn't show this error, and how it's shared among the steps is unknown.", "A random 75 early fragments were searched again, about three times as hard and from another seed. In rev-vdW-DF2 that found a state over 0.1 eV lower (3% of a mean formation energy) in 6 of them, by at most 0.8 eV. The larger ones among them had had about 50 to 65 starts on PET-MAD, where later ones have 112."], "adsorption_energy_eV": {"reaction": "ScCl3(g) → ScCl3*", "rev-vdW-DF2": -2.97, "r²SCAN+rVV10": -3.12, "optB88-vdW": -3.06, "RPBE": -1.82, "range": "1.30 eV, 47% of their mean size (0.15 eV without RPBE)", "signs": "agree"}, "formation_energy_eV": {"reaction": "Sc(solid) + 3 HCl(g) → ScCl3* + 1.5 H2(g)", "rev-vdW-DF2": -7.29, "r²SCAN+rVV10": -7.66, "optB88-vdW": -7.59, "RPBE": -6.21, "range": "1.45 eV, 20% of their mean size (0.37 eV without RPBE)", "signs": "agree"}, "desorption": {"about": "Whole, by detailed balance with an ideal gas, assuming that every collision sticks with no barrier, on 15 sites a nm². It may react sooner. The adsorbate's atoms vibrate harmonically on a rigid slab, with imaginary modes and those under 50 cm⁻¹ raised to that, which understates the entropy of what is loosely bound.", "°C": [200, 300, 400], "rev-vdW-DF2_zero_point_change_on_adsorbing_eV": 0.02, "free_energy_of_adsorption_at_10_Pa_eV": {"rev-vdW-DF2": [-1.61, -1.34, -1.07], "r²SCAN+rVV10": [-1.75, -1.48, -1.22], "optB88-vdW": [-1.69, -1.42, -1.16], "RPBE": [-0.45, -0.18, 0.09]}, "log10_rate_constant_per_s": {"rev-vdW-DF2": [-13.3, -8.0, -4.3], "r²SCAN+rVV10": [-14.9, -9.3, -5.4], "optB88-vdW": [-14.2, -8.7, -4.9], "RPBE": [-1.0, 2.2, 4.4], "range": [13.9, 11.5, 9.8], "range_without_RPBE": [1.6, 1.3, 1.1]}}, "in_rev-vdW-DF2": {"bonded": "Sc to 3 Al; Cl to 1 Sc (×3)", "bonds_to_the_slab_Å": {"Sc1–Al(s)": [2.86, 2.86, 2.86], "Cl2–Sc(s)": [2.61], "Cl3–Sc(s)": [2.6], "Cl4–Sc(s)": [2.61]}, "own_bonds_Å": {"Sc1–Cl2": 2.49, "Sc1–Cl3": 2.49, "Sc1–Cl4": 2.49}, "bader_charge_e": -0.62, "bader_charges_e": {"Sc1": 1.55, "Cl2": -0.72, "Cl3": -0.72, "Cl4": -0.72}, "work_function_eV": {"clean": 4.43, "with_it": 4.74}, "d_band_centre_of_the_bonded_atoms_when_clean_eV": 1.95, "largest_move_of_a_slab_atom_Å": 0.35, "wavenumbers_cm-1": "61 65 66 94 94 156 157 159 179 270 287 288", "poses_and_their_eV_above_it_on_the_structures_mesh": [["Sc to 3 Al; Cl to 1 Sc (×3)", 0.0], ["Sc to 3 Al; Cl to 1 Sc (×3)", 0.03]], "structure_Å": "Sc1 0.00 0.00 1.95; Cl2 -2.07 -1.21 2.60; Cl3 2.08 -1.20 2.60; Cl4 0.01 2.40 2.60; Al(s) 0.00 -1.81 -0.27; Al(s) -1.56 0.90 -0.27; Al(s) 1.57 0.91 -0.27; Sc(s) -2.81 -1.63 0.14; Sc(s) 2.82 -1.63 0.14; Sc(s) 0.00 3.25 0.14"}, "run_times": ["a search for a fragment's poses with the learned potential PET-MAD (68 atoms): 501 s on 16 vCPUs (AMD EPYC).", "relaxations with a learned potential, and not DFT (68 atoms): 24 s on one shared H100.", "rev-vdW-DF2 relaxation of a slab, 3 runs (64 to 68 atoms): 17 to 80 s each on 16 vCPUs (AMD EPYC).", "rev-vdW-DF2 single point on a slab, with a search for lower electronic states, 3 runs (64 to 68 atoms): 12 to 201 s each on 16 vCPUs (AMD EPYC).", "r²SCAN+rVV10 single point on a slab, with a search for lower electronic states, 2 runs (64 to 68 atoms): 69 to 106 s each on 16 vCPUs (AMD EPYC).", "optB88-vdW single point on a slab, with a search for lower electronic states, 2 runs (64 to 68 atoms): 29 to 32 s each on 16 vCPUs (AMD EPYC).", "RPBE single point on a slab, with a search for lower electronic states, 2 runs (64 to 68 atoms): 25 to 26 s each on 16 vCPUs (AMD EPYC).", "rev-vdW-DF2 force constants of an adsorbate by finite differences in the DFT code (68 atoms): 202 s on 16 vCPUs (AMD EPYC)."]}